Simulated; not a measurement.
{"formula": "TlCuNpS3", "space_group": "Cmcm", "property": "Mössbauer parameters", "of": {"nucleus": "237Np"}, "method": {"name": "r²SCAN", "program": "dft", "known_error": "In our tests its isomer shifts missed 6 measured ones by 6 mm/s on average, of a range of 92."}, "notes": ["The parameters are for atoms at rest. They are calculated with harder PAW data than usual. Velocities are for the γ ray of 59.54 keV. The coupling is eQVzz, for the ground level's tabulated quadrupole moment Q of +3886 mb (Stone, IAEA, INDC(NDS)-0833, 2021).", "The isomer shift is against NpAl₂, from the density at the nucleus by a straight line that is fitted to the measured shifts of 6 sites. So few sites, of which only one is in a metal, make the known error itself unsure. The one of Np(VI) was missed by 16 mm/s when it was left out of the fit. We haven't compared this nucleus's calculated couplings with measured ones.", "Spin–orbit coupling is left out, which can move the gradients at and beside Tl and Np. In our tests it moved some heavy elements' by next to nothing, and Bi's in Bi₂Se₃ by over half.", "The gradients are those of the magnetic state, whose order, uneven filling of the orbitals or slight distortion can give a site a gradient or an asymmetry that the structure's symmetry forbids.", "The remaining notes are on the crystal's structure and ground state.", "A partly filled 5f shell has several states in r²SCAN, and a calculation can end in one that is up to 0.1 eV per atom above the lowest, with another gap and another ranking of the magnetic orders.", "The ground state's moments on neptunium are the spins alone, without the orbital moments that spin–orbit coupling brings. The real moments on neptunium, and their order, may be quite different, or they may vanish.", "r²SCAN puts the filled 5f levels of neptunium too high and the empty ones too low, so the real gap may be much wider than r²SCAN's. The ground state leaves out spin–orbit coupling, which may narrow or close its gap.", "r²SCAN can choose the wrong magnetic order, or give one to a crystal that really has none."], "caution": "The crystal's structure or ground state is in some doubt; see the notes after the results.", "structure": {"cell": {"a": 3.972, "b": 14.016, "c": 10.319}, "sites": [["Tl", "4c", 0, 0.2558, 0.25], ["Cu", "4c", 0, 0.5353, 0.25], ["Np", "4a", 0, 0, 0], ["S", "4c", 0, 0.9413, 0.25], ["S", "8f", 0, 0.3769, 0.5627]], "relaxed_in": "r²SCAN", "starting_structure": "a calculated one from the Open Quantum Materials Database"}, "values": {"sites": {"Np": {"isomer_shift_mm_per_s": 1, "quadrupole_coupling_mm_per_s": null}}}, "ground_state": {"method": "r²SCAN", "program": "dft", "energy_above_hull_meV_per_atom": 0, "magnetic_order": "ferromagnetic", "kind_of_order_is_decided_in_this_method": false}, "notes_on_the_results": {"notes": ["At Np the calculation gives a quadrupole coupling eQVzz of +26.12 mm/s, from Vzz = +13.3 at 44° to its shortest bond (to S) and η = 0.77, with Vzz in 10²¹ V/m².", "No quadrupole coupling is given as a value, since the f shell may be partly filled, and this calculation can't be relied on for which of its orbitals are filled.", "No hyperfine field is given, since at Np it usually comes mostly from the 5f electrons' orbital moment, which needs spin–orbit coupling.", "The remaining notes are on the crystal's structure and ground state.", "The magnetic order is undecided, since the lowest states are too close to rank with confidence.", "The magnetic order is in doubt, since the runs that ranked the orders may have filled the orbitals differently."]}, "run_times": {"this_property": ["r²SCAN single point with electric field gradients (12 atoms, 144 k-points, spin-polarised, 800 eV cutoff): 6.8 min on 16 vCPUs (Intel Xeon)."]}}